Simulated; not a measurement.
{"formula": "ScTiBe2Si2", "space_group": "P-3m1", "property": "Bader charges", "method": {"name": "r²SCAN, with Bader's analysis of the density", "program": "our DFT code", "known_error": "In our tests on over 100 crystals, our DFT code's and VASP's mean charges of an element differed by 0.01 e in the median, and by about 0.3 e at most, in perchlorates, where our DFT code's match a calculation with all the electrons."}, "notes": ["A Bader charge is not an oxidation state: in a salt it's usually smaller, and in an alloy it also counts how the atoms share the space.", "Our own script averages the atoms' charges, and gives any maximum of the density on a bond between two like atoms of a non-metal or metalloid to those atoms.", "Electrons between the atoms, as in an electride, count as an atom's unless the density has a maximum there."], "structure": {"cell": {"a": 3.702, "c": 6.961}, "sites": [["Sc", "1a", 0, 0, 0], ["Ti", "1b", 0, 0, 0.5], ["Be", "2d", "1/3", "2/3", 0.2739], ["Si", "2d", "1/3", "2/3", 0.7381]], "relaxed_in": "r²SCAN", "starting_structure": "a calculated one from the Open Quantum Materials Database"}, "values": {"mean_charges_e": {"Sc": 1.52, "Ti": 1.35, "Be": 1.28, "Si": -2.71}, "mean_basin_volumes_Å3": {"Sc": 11.1, "Ti": 10.5, "Be": 3.5, "Si": 26.9}}, "ground_state": {"method": "r²SCAN", "program": "our DFT code", "energy_above_hull_meV_per_atom": 29, "magnetic_order": "none"}, "run_times": {"this_property": ["Our DFT code, r²SCAN single point with Bader charges (6 atoms, 1,183 k-points): 20 s on 4 vCPUs (Intel Xeon)."]}}